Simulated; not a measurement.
{"formula": "Mg2NbRh3", "space_group": "P4/mmm", "property": "relaxed structure and formation energy", "method": {"name": "r²SCAN", "program": "dft", "known_error": "On alloys and other crystals with few anions or none in our tests, it missed measured formation enthalpies by 0.05 eV per atom and volumes by 1.5% on average. Its competing phases and elements may have used any of our builds. Put on one zero, their energies agreed within 0.13 meV per atom in nine of ten, but about one magnetic run in fifty ended in another state."}, "notes": ["A learned potential took the relaxation's first steps, and DFT finished it. No distortion of lower symmetry was looked for, except any that an order of spins or orbitals brings, so the crystal may be unstable against one.", "The hull is built from a list of measured and predicted phases of these elements, in the same method. Most of those were relaxed by a learned potential and then loosely by DFT, which in a few left the potential's cell as it was.", "In our tests the cohesive energies of 22 transition metals missed by 0.4 eV per atom on average, and a compound carries its elements' errors in proportion.", "The states at the Fermi level are averaged over about 0.1 eV.", "A label such as Rh1 counts that element's sites, in the structure's order.", "The formation energy is relative to hcp Mg, bcc Nb and fcc Rh."], "structure": {"cell": {"a": 3.165, "c": 9.198}, "sites": [["Mg", "2g", 0, 0, 0.3427], ["Nb", "1a", 0, 0, 0], ["Rh", "1d", 0.5, 0.5, 0.5], ["Rh", "2h", 0.5, 0.5, 0.1591]], "relaxed_in": "r²SCAN", "before_relaxation": {"source": "a calculated one from the Alexandria database", "space_group": "P4/mmm", "cell": {"a": 3.191, "c": 9.266}, "sites": [["Mg", "2g", 0, 0, 0.3422], ["Nb", "1a", 0, 0, 0], ["Rh", "1d", 0.5, 0.5, 0.5], ["Rh", "2h", 0.5, 0.5, 0.1602]]}}, "values": {"formation_energy_eV_per_atom": -0.556, "energy_above_hull_meV_per_atom": 48, "cohesive_energy_eV_per_atom": 4.92, "band_gap_eV": 0.0, "states_at_fermi_level_per_eV_per_atom": 0.33, "unenhanced_sommerfeld_coefficient_mJ_per_K2_per_mol_of_atoms": 0.77, "density_g_per_cm3": 8.11, "volume_Å3_per_atom": 15.36, "magnetic_order": "none", "dimensions_of_bonding": 3, "is_polar": false, "nearest_neighbours_Å": {"Mg–Rh": 2.66, "Nb–Rh": 2.67}, "neighbours": {"Mg": "8 Rh (4 at 2.66 and 4 at 2.80 Å), 5 Mg (1 at 2.89 and 4 at 3.17 Å) and 1 Nb at 3.15 Å", "Nb": "8 Rh at 2.67 Å, 2 Mg at 3.15 Å and 4 Nb at 3.17 Å", "Rh1": "8 Mg at 2.66 Å and 6 Rh (2 at 3.14 and 4 at 3.17 Å)", "Rh2": "4 Nb at 2.67 Å, 4 Mg at 2.80 Å and 6 Rh (1 at 2.93, 1 at 3.14 and 4 at 3.17 Å)"}, "lowest_mixture_of_other_formulas": [{"formula": "Mg3NbRh4", "space_group": "I4/mmm", "share_of_atoms": 0.889, "formation_energy_eV_per_atom": -0.617, "structure_is_by_analogy": true}, {"formula": "Nb2Rh", "space_group": "P4_2/mnm", "share_of_atoms": 0.067, "formation_energy_eV_per_atom": -0.365, "structure_is_from": "Alexandria"}, {"formula": "NbRh3", "space_group": "P6_3/mmc", "share_of_atoms": 0.044, "formation_energy_eV_per_atom": -0.582, "structure_is_from": "the Materials Project"}], "energy_above_that_mixture_meV_per_atom": 42}, "notes_on_the_results": {"notes": ["The crystal lies 48 meV per atom above another structure of this formula, one built by analogy with a form of Mg₂Rh₃Bi, in space group P-3m1. That structure has a formation energy of −0.604 eV per atom and 15.1 Å³ per atom, and is listed with 6 atoms in its primitive cell. On its own mesh of k-points, that structure's gap is zero in r²SCAN.", "The relaxed crystal is itself among the listed phases, one from Alexandria.", "No lower state came from starting with parallel or opposed spins."]}, "run_times": {"relaxation_and_ground_state": ["The learned potential PET-MAD, first guess at the structure, which DFT may not use (6 atoms): 18 s on 4 vCPUs (AMD EPYC).", "r²SCAN single point, 12 runs: from 5 s (6 atoms, 100 k-points, spin-polarised) to 18 s (12 atoms, 200 k-points, spin-polarised, light settings) on 4 vCPUs (Intel Xeon), summing to 2.0 min.", "r²SCAN relaxation (6 atoms, 392 k-points, 5 steps): 11 s on 4 vCPUs (Intel Xeon).", "r²SCAN relaxation (6 atoms, 968 k-points, 4 steps): 6 s on 16 vCPUs (AMD EPYC).", "r²SCAN single point with band energies (6 atoms, 486 k-points, bands at 234 k-points): 13 s on 4 vCPUs (Intel Xeon).", "Together these used 12 vCPU-minutes."]}}